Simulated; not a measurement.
{"material": "amorphous Ga₈₅Si₁₅ oxide", "family": "amorphous oxide semiconductors", "design": {"base": "Ga", "second": "Si", "second_percent": 15, "third": null, "third_percent": 0, "fourth": null, "fourth_percent": 0}, "nominal_atomic_percent": {"Ga": 33.01, "O": 61.17, "Si": 5.83}, "method": "The learned potential PET-MAD-S 1.6 cooled 6 melts of about 103 atoms (starting temperature 2900 to 3100 K) at 64 to 69 K/ps, with its pressure corrected to DFT's, to 45% of their starting temperature, and then to 300 K in a few ps. r²SCAN+rVV10 then relaxed each glass's atoms and volume at 0 K. Springs kept the hot anions from pairing. So fast a quench leaves more disorder than a real glass has, and the composition may really crystallise or unmix. VASP then calculated the cells in r²SCAN+rVV10 at one k-point, without spin. A cell counts as relaxed if no force is over 0.15 eV/Å. A learned potential proposes how the ions follow a strain or a field, and directions in which it slides are pinned. That can leave one cell's modulus a fifth too high. The moduli are Voigt's averages, an upper bound. Neighbours are counted within 1.32 times the cation's usual distance to its three nearest anions, and their means are over the cations. The mean bond length averages each kind of bond's median. The formation energy is from the elements' crystals and molecules, whose runs had their own cutoff and k-meshes, with no correction. The electrons' responses are plain r²SCAN's. The spectrum is of independent electrons on a finer mesh, with the empty bands raised by HSE06's shift. Tauc's line is fitted where α is 30,000 to 200,000 per cm, and no gap is given where it ends well below the cells' lowest transitions. The index is at 633 nm, from ε∞ in a finite field, with that spectrum's dispersion.", "check_against_measurements": {"summary": "Against measurements on dense films and bulk glasses of oxides and oxynitrides, this method's mean error, and its root-mean-square error in a change, were: density 1% low and 5% (45 cases); Young's modulus 18% low and 21% (29 cases); index 1% high and 3% (34 cases); dielectric constant κ 3% low and 37% (76 cases); Tauc gap 13% low and 23% (31 cases, and 1 with no value). Over amorphous materials of all sorts, they were 1% high and 2% for 50 bond lengths, and 1% high and 13% for 53 coordination numbers. No formation energy or thermal conductivity was compared.", "properties": {"density": {"bar": "met", "least_change_taken_as_resolved": "12%"}, "Young's modulus": {"bar": "missed, with an error in a change of 21% (23% among films), against a bar of 11% and 64% for predicting no change", "least_change_taken_as_resolved": "26%"}, "refractive index": {"bar": "missed, with an error in a change of 4.1% among films, against a bar of 3.5% and 19% for predicting no change", "least_change_taken_as_resolved": "7%"}, "dielectric constant κ": {"bar": "missed, with an error in a change of 37% (45% among films), against a bar of 15% and 90% for predicting no change", "least_change_taken_as_resolved": "57%"}, "mean bond length": {"bar": "missed, with an error in a change of 2.7% among films, against a bar of 2% and 22% for predicting no change", "least_change_taken_as_resolved": "4%"}, "mean coordination number": {"bar": "missed, with an error in a change of 13% (15% among films), against a bar of 10% and 69% for predicting no change", "least_change_taken_as_resolved": "17%"}}}, "density_g_per_cm3": {"mean": 4.785, "standard_error": 0.07, "cells": 6}, "youngs_modulus_gpa": {"mean": 108.96, "standard_error": 2.224, "cells": 5}, "refractive_index": {"mean": 1.821, "standard_error": 0.015, "cells": 4}, "static_dielectric_constant": {"mean": 10.721, "standard_error": 0.419, "cells": 4}, "mean_coordination": {"mean": 4.492, "standard_error": 0.039, "cells": 6}, "mean_bond_length_angstrom": {"mean": 1.857, "standard_error": 0.003, "cells": 6}, "formation_energy_ev_per_atom": {"mean": -2.155, "standard_error": 0.005, "cells": 6}, "reuss_lower_bound_on_youngs_modulus_gpa": 97.007, "neighbours": {"Ga": {"O": {"number": 4.564, "median_distance_angstrom": 1.892}}, "O": {"Ga": {"number": 2.463, "median_distance_angstrom": 1.892}, "Si": {"number": 0.389, "median_distance_angstrom": 1.633}}, "Si": {"O": {"number": 4.083, "median_distance_angstrom": 1.633}}}, "notes_on_the_results": {"remarks": ["Cell 3 gave no elastic constants. They came out unstable, which this method's noise can cause.", "HSE06's highest filled and lowest empty levels at Γ, which may be a defect's, lie 3.81, 3.96, 3.69, 4.02 eV apart in the cells. It puts the six levels on each side of the gap 1.27 eV further apart, on average, than r²SCAN does.", "No Tauc gap is given, since the fitted line ends below the cells' lowest transitions.", "The cells' own indices are 1.819, 1.841, 1.778, 1.845, and those cells' mean density is 4.760 g/cm³."]}, "run_times": ["melt and quench on the learned potential PET-MAD-S 1.6 (with VASP's single points, to correct its pressure), 6 runs (103 atoms): 2,880 to 6,030 s each on 16 vCPUs (AMD EPYC).", "r²SCAN+rVV10 relaxation in VASP, 6 runs (103 atoms): 545 to 1,643 s each on 16 vCPUs (AMD EPYC, Intel Xeon).", "r²SCAN response to a field in VASP, 4 runs (103 atoms): 1,104 to 2,531 s each on 16 vCPUs (AMD EPYC, Intel Xeon).", "r²SCAN+rVV10 force constants in VASP, 4 runs (103 atoms): 1,294 to 1,974 s each on 16 vCPUs (AMD EPYC, Intel Xeon).", "r²SCAN+rVV10 elastic constants in VASP, 5 runs (103 atoms): 1,675 to 3,110 s each on 16 vCPUs (AMD EPYC, Intel Xeon).", "HSE06 levels in VASP, 4 runs (103 atoms): 239 to 501 s each on 16 vCPUs (AMD EPYC, Intel Xeon).", "r²SCAN optical spectrum in VASP, 4 runs (103 atoms): 1,172 to 3,332 s each on 16 vCPUs (AMD EPYC, Intel Xeon).", "r²SCAN+rVV10 elastic constants in VASP, with no result: 2,292 s on 16 vCPUs (Intel Xeon)."]}